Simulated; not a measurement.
{"material": "amorphous Hf₅₈Si₂₇Al₁₅ oxide", "nominal_atomic_percent": {"Al": 5.13, "Hf": 19.83, "O": 65.81, "Si": 9.23}, "how_its_cells_were_made": "The learned potential PET-MAD-S 1.6 cooled 6 melts of about 100 atoms (starting temperature 4300 to 4500 K) at 96 to 98 K/ps, with its pressure corrected to DFT's, to 45% of their starting temperature, and then to 300 K in a few ps. VASP, in r²SCAN+rVV10 without spin, then relaxed each glass's atoms and volume at 0 K. Springs kept the hot anions from pairing. So fast a quench leaves more disorder than a real glass has, and the composition may really crystallise or unmix.", "cell": "Number 2 of 6. One cell's values scatter about the glass's.", "atoms_in_the_cell": {"Al": 4, "Hf": 20, "O": 66, "Si": 10}, "structure": {"method": "A learned potential's quench, last relaxed in r²SCAN+rVV10 by our DFT code.", "cubic_cell_side_angstrom": 10.935, "positions_angstrom": {"Al": [[9.3, 0.77, 6.27], [10.44, 2.92, 8.4], [3.65, 2.51, 5.81], [7.95, 5.2, 9.37]], "Hf": [[1.37, 9.21, 10.74], [6.36, 7.73, 10.02], [7.82, 3.5, 5.3], [1.66, 1.96, 0.28], [2.17, 4.36, 3.26], [5.1, 3.51, 10.78], [4.87, 8.43, 5.08], [4.47, 0.44, 10.55], [4.16, 6.94, 2.18], [2.53, 6.77, 6.12], [10.27, 8.93, 5.67], [0.69, 6.34, 0.66], [10.67, 5.58, 5.36], [7.61, 6.83, 4.06], [9.74, 1.03, 3.0], [3.84, 9.27, 8.26], [1.59, 8.89, 3.46], [5.66, 5.1, 6.95], [9.34, 8.52, 9.42], [7.6, 2.29, 8.95]], "O": [[7.89, 9.01, 0.04], [0.96, 3.69, 7.87], [8.2, 8.02, 2.57], [3.56, 8.98, 2.05], [9.33, 2.87, 2.34], [2.12, 1.73, 6.01], [10.47, 10.21, 10.14], [10.83, 0.93, 1.13], [6.23, 3.26, 4.11], [10.01, 5.32, 1.25], [0.51, 1.56, 3.89], [9.61, 4.15, 5.99], [0.01, 0.09, 6.03], [0.93, 7.79, 5.17], [6.91, 8.13, 5.64], [4.16, 3.86, 6.78], [8.6, 1.22, 10.33], [2.16, 10.52, 4.39], [2.63, 5.97, 8.24], [2.18, 6.0, 2.07], [5.14, 9.55, 9.98], [5.87, 1.75, 10.04], [2.08, 9.2, 8.91], [2.58, 7.28, 10.74], [10.12, 8.66, 7.63], [5.65, 9.84, 6.75], [8.73, 1.61, 4.84], [5.47, 6.91, 0.65], [3.16, 7.58, 4.13], [4.95, 1.37, 5.93], [1.85, 5.16, 5.14], [7.44, 8.74, 8.31], [9.13, 3.96, 8.95], [4.25, 5.04, 3.07], [4.0, 5.07, 10.25], [8.48, 5.04, 3.48], [8.43, 10.12, 6.15], [0.9, 5.19, 9.96], [0.5, 6.14, 7.2], [6.94, 3.97, 10.14], [3.43, 2.32, 10.42], [8.5, 10.65, 2.13], [4.2, 0.36, 8.28], [4.94, 10.07, 4.0], [0.15, 1.92, 9.8], [3.29, 8.7, 6.46], [5.66, 7.27, 3.53], [1.72, 3.23, 1.7], [10.93, 7.7, 10.27], [5.21, 3.16, 1.72], [4.53, 6.55, 6.12], [6.87, 0.81, 7.77], [3.6, 2.93, 4.01], [2.35, 0.04, 0.1], [7.01, 3.43, 7.15], [0.92, 8.33, 1.61], [4.5, 7.42, 8.93], [6.96, 5.41, 5.48], [6.51, 5.97, 8.57], [6.15, 9.44, 1.78], [10.63, 9.7, 3.79], [4.55, 0.48, 1.59], [0.07, 4.67, 3.5], [9.36, 7.14, 5.14], [8.36, 6.78, 9.94], [9.36, 1.73, 7.7]], "Si": [[7.23, 9.23, 6.8], [4.95, 3.55, 3.25], [1.26, 0.76, 5.08], [1.15, 5.19, 8.37], [5.41, 0.56, 7.18], [7.76, 9.3, 1.66], [9.67, 4.42, 2.53], [4.79, 10.05, 2.4], [3.43, 6.42, 9.64], [10.09, 0.79, 10.61]]}}, "density": {"method": "The volume that VASP's r²SCAN+rVV10 gave after the learned potential's quench.", "known_error": "It was 4% from the measured density (root mean square) in 45 oxide glasses and dense films.", "g_per_cm3": 6.37}, "thermal_conductivity": {"method": "Calculated by the harmonic theory of Allen and Feldman, in r²SCAN+rVV10 without spin, by our plane-wave PAW DFT code. That relaxed the cell's atoms again at its volume, to 0.003 eV/Å, and found its force constants by perturbation theory, at 500 eV and Γ. They were interpolated to 4×4×4 wavevectors, with the long-ranged forces of the Born charges. A mode's diffusivity sums its couplings to the others by the heat flux, and we gave that sum's delta function a Gaussian's standard deviation of 1.2 meV, which is four spacings of the lower half of the modes. The modes have Bose–Einstein statistics, and the structure is frozen at every temperature. Anharmonicity, the long free paths of sound waves, any electrons' heat and a film's interfaces are left out.", "known_error": "It usually reads low, and it failed its check on films. For about 55 bulk oxide glasses at room temperature, it gave a median 0.8 of the measured value, and 0.65 to 1.1 for eight in ten. About a quarter of those were measured as diffusivities, which we multiplied by our own heat capacities. For 19 oxide and nitride films the median was 0.8 too, but that range was 0.5 to 1.6, and it predicted the changes between one laboratory's films no better than assuming none. In–Zn and In–Ga–Zn oxides read 0.45 to 0.75, and no oxide of Hf or Zr could be checked. Other temperatures are nearly unchecked, and the cold values can be much lower still, as Si₃N₄'s was at 100 K.", "at_300_k_w_per_m_k": 0.646, "along_x_y_and_z_at_300_k_w_per_m_k": [0.701, 0.641, 0.597], "by_temperature_w_per_m_k": {"100 K": 0.318, "150 K": 0.438, "200 K": 0.528, "250 K": 0.595, "300 K": 0.646, "400 K": 0.714, "500 K": 0.754, "600 K": 0.78}}, "dielectric_response": {"method": "Perturbation theory in r²SCAN+rVV10 by our DFT code, on a shifted 2×2×2 mesh, with the ions' part from the harmonic modes at Γ. One soft mode can dominate that part in a cell.", "known_error": "These weren't themselves checked against measurements. In 356 oxide cells both constants were a median 2% above those of a method in VASP, whose static constant erred by about 25% against measured oxides. That one was 1.6 to 1.8 times too high for five of nine films with much La or Zr, and only 0.4 to 0.6 of the four highest measured constants, those of Nb₂O₅, SrTa₂O₆, LaLuO₃ and a bismuth borate.", "electronic_dielectric_constant": 3.41, "static_dielectric_constant": 11.7, "mean_born_charges_e": {"Al": 2.9, "Hf": 4.77, "O": -2.15, "Si": 3.49}}, "run_times": ["r²SCAN+rVV10 relaxation, perturbation theory with a field and Allen–Feldman sums in our DFT code (100 atoms): 702 s on 16 vCPUs (AMD EPYC)."]}